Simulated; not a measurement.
{"formula": "YAtBr2", "space_group": "C2/m", "property": "band gap", "method": {"name": "HSE06, without phonons or spin–orbit coupling, but for the values that name the coupling", "program": "dft", "known_error": "We have no test against measurement on compounds of At, and in our tests on ten ionic halides to which it gave 4 to 6 eV, HSE06 was 1.1 to 2.6 eV narrower than the measured band gap."}, "notes": ["HSE06's band edges were sought on its k-mesh, at points where the ground state's bands lie at or near their edges, and where its own levels pointed to a narrower gap. So a place that symmetry doesn't fix is usually taken from those bands, and is only rough.", "The change that spin–orbit coupling makes to the gap is from HSE06 made self-consistent with it.", "Coordinates of k are in the reciprocal axes of the conventional cell.", "The remaining notes are on the crystal's structure and ground state.", "Nearly all the compounds of At from which the hull is built are copies of like elements' compounds, so a missing competing phase is likelier than usual.", "Spin–orbit coupling, left out unless a result names it, is strong in At. In our r²SCAN tests it raised four astatides' formation energies by 0.2 eV per At atom, lowered KAtF₄'s by as much, and narrowed the astatides' gaps by up to 0.9 eV."], "structure": {"cell": {"a": 7.04, "b": 13.097, "c": 6.859, "beta": 103.57}, "sites": [["Y", "4g", 0, 0.1683, 0], ["At", "4i", 0.2311, 0, 0.2778], ["Br", "8j", 0.2702, 0.1828, 0.7612]], "relaxed_in": "r²SCAN+rVV10", "starting_structure": "a guess, made by putting other elements into another crystal's structure, with its cell estimated from like compounds, by learned potentials and a fit to DFT's volumes"}, "values": {"band_gap_eV": 3.8, "gap_type": "indirect", "valence_top_at": "Γ", "conduction_bottom_at": "zone-boundary point k = (0, 1, 0)", "least_direct_gap_eV": 4.02, "least_direct_gap_at": "near k = (0.13, 1, −0.14)", "band_gap_with_spin_orbit_eV": 3.1, "least_direct_gap_with_spin_orbit_eV": 3.39}, "ground_state": {"method": "r²SCAN+rVV10", "program": "dft", "energy_above_hull_meV_per_atom": 5, "band_gap_eV": 3.24, "band_gap_with_spin_orbit_eV": 2.58, "magnetic_order": "none"}, "run_times": {"this_property": ["HSE06 single point with band energies, 2 runs (8 atoms): 17 s (18 k-points, bands at 2 k-points) and 22 s (3×3×3 k-mesh, bands at 8 k-points) on 16 vCPUs (Intel Xeon).", "HSE06+SOC single point with band energies (8 atoms, 18 k-points, bands at 2 k-points): 3.0 min on 16 vCPUs (AMD EPYC).", "Together these used 59 vCPU-minutes."]}}